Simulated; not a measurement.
{"formula": "SiO2", "space_group": "P6_222", "property": "pair of antisites", "of": {"defect": "O and Si on each other's sites", "charge": 0}, "method": {"name": "r²SCAN supercell, relaxed in a fixed cell", "program": "dft", "known_error": "It wasn't checked against measurement; in our tests larger cells changed it by up to 0.52 eV, and may change it by more where the two atoms aren't neighbours or leave their sites."}, "notes": ["Only the neutral defect was calculated, though in a crystal with a gap a charged one may cost less.", "The remaining notes are on the crystal's structure and ground state.", "A real form can lie above another if it is made at high pressure or temperature. DFT can also misrank two forms, as r²SCAN puts rutile above anatase, and hcp Co above bcc.", "The gap in r²SCAN is typically 20 to 30% too narrow, by our tests."], "caution": "The crystal's structure or ground state is in some doubt; see the notes after the results.", "values": {"energy_to_exchange_two_nearby_atoms_eV": null}, "structure": {"cell": {"a": 5.06, "c": 5.54}, "sites": [["Si", "3c", 0.5, 0, 0], ["O", "6j", 0.2083, 0.4166, 0.5]], "relaxed_in": "r²SCAN", "starting_structure": "a measured one from the Crystallography Open Database"}, "ground_state": {"method": "r²SCAN", "program": "dft", "energy_above_hull_meV_per_atom": 10, "magnetic_order": "none"}, "notes_on_the_results": {"notes": ["Its energy isn't settled. Of the 15 atoms over 5.2 Å away, it moves 3 by more than the 0.5 Å that is allowed. The largest such move is O's 0.74 Å, so the supercell may be too small for it, or the crystal unstable. In a supercell of 72 atoms that repeats every 10.1 Å, the calculation gave 14.85 eV for the exchange of O–Si (4.31 Å). The swap is set against the supercell relaxed without it, which lies 0.14 eV under the undistorted crystal. A lone swap's energy in this crystal may be very different, so nothing here counts as a value. A learned potential (PET-OMat) finds the crystal itself ready to distort, as DFT does, so DFT started from the undistorted crystal. Other minima weren't looked for, and one may be lower. O–Si (1.61 Å) doesn't count, since on relaxing one of the two atoms goes back to its own site. But the exchange of O–Si (1.61 Å) then leaves another defect, with an atom of O 1.0 Å from the nearest O site. That takes only about 7.9 eV, on the relaxation's k-points and with no further check, so the crystal may disorder more easily than its swap suggests.", "The remaining notes are on the crystal's structure and ground state.", "The crystal lies 10 meV per atom above another structure of this formula, a measured one (COD 9005017) in space group P3_221."]}, "run_times": {"this_property": ["The learned potential PET-OMat, relaxations of a supercell with an antisite pair, 2 runs (72 atoms): 1.7 min (1 defect position) and 3.1 min (4 defect positions) on 16 vCPUs.", "r²SCAN relaxation in a fixed cell, 6 runs (72 atoms, 2×2×2 k-mesh): from 21 s (12 steps) to 1.9 min (23 steps) on 16 vCPUs, summing to 6.7 min.", "r²SCAN single point, 12 runs (72 atoms): from 12 s (2×2×2 k-mesh, spin-polarised) to 49 s (3×3×3 k-mesh) on 16 vCPUs, summing to 5.4 min.", "r²SCAN single point, 2 runs (9 atoms): 3 s (4×4×4 k-mesh) and 5 s (6×6×6 k-mesh) on 4 vCPUs.", "Together these used 4.5 vCPU-hours.", "Its runs, timed or not, include those on the perfect crystal."]}}